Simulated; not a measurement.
{"material": "HfSi on diamond(001)", "family": "contacts to diamond", "design": {"semiconductor": "diamond", "face": "(001)", "contact": "HfSi", "termination": null}, "name": "HfSi on diamond(001)", "semiconductor": "diamond", "semiconductor_face": "(001)", "contact": "HfSi", "contact_structure": "FeB type", "contact_space_group": "Pnma", "spin": "none, so any magnetic order is left out", "terminating_element": null, "segregated_element": null, "method": "Periodic cells of alternating semiconductor and contact, each with two interfaces and its own orientation of the contact, which takes the strain. The learned potential PET-MAD chose each cell's endings and arrangement. Our DFT code then relaxed all but the semiconductor's middle in r²SCAN (PAW, 480 eV). A barrier joins r²SCAN's Fermi level to the bulk's HSE06 band edges through the electrostatic potential in that middle, with spin–orbit coupling in the valence edge. It and the interface energy are means of the cell's two interfaces. The interface energy is against the bulk semiconductor and the strained contact, whose strain energy is the learned potential's, at the chemical potentials given, which are in the middle of any range that is left free, and against the pure element for any added atoms. That with no reservoir has each cell at the potentials that favour it least, of those that the two crystals allow. A relaxation has settled once its forces are under 0.12 eV/Å and the next step promises under 0.03 eV, or once they are under 0.35 eV/Å and two steps have gained under 0.03 eV.", "check_against_measurements": {"summary": "This method failed its comparison with measurements on such contacts. Against published hole barriers of 38 contacts on bare or terminated diamond, it was 0.62 eV off (root mean square), and 0.31 eV too high on average. The difference between two contacts or terminations was 0.66 eV off, which ties with the 0.67 eV of predicting none. Compounds and interface energies are unchecked. That comparison came before terminated faces were made to keep their order, and a rerun of most of those cases was no better. The calculated gap is 5.30 eV, against a measured 5.47 (as quoted by Baumann and Nemanich, Journal of Applied Physics 83, 2072, 1998). So these values are this method's, and aren't known to be a real contact's.", "properties": {}}, "notes": ["with one cell, the barrier is that of the arrangement found, and another search could give a different one", "every interface is clean and at 0 K; the search lets the outer 3 to 4 Å of each crystal mix, which for a reactive metal can take up most or all of the contact, as that may be only 11 Å thick", "the search is short and can miss the lowest arrangement, and the barriers have no image lowering or band bending", "the k-mesh is shifted to leave out the zone's centre, so states at a band's very edge aren't sampled; a negative barrier means that the Fermi level lies in the band, and its size is rough", "VASP supplied the band edges' small steps from the k-mesh to the true extrema, and the spin–orbit shift"], "electron_barrier_eV": 3.82, "hole_barrier_eV": 1.47, "hse06_band_gap_eV": 5.3, "interface_energy_J_per_m2": 2.81, "interface_energy_with_no_reservoir_J_per_m2": 3.53, "values_are": "means over the cells", "cells_without_a_result": 0, "barrier_standard_error_eV": 0.14, "barrier_standard_error_is": "from the 0.14 eV by which such a contact's cells usually scatter", "chemical_potentials_against_the_elements_eV": {"C": 0.0, "Hf": -0.86, "Si": -0.86}, "cells": [{"contact_face": "(100)", "contact_strains_percent": [0.1, -3.6], "area_angstrom2": 38.0, "formula": "C132Hf16Si12", "electron_barrier_eV": 3.82, "hole_barrier_eV": 1.47, "interface_energy_J_per_m2": 2.81, "k_mesh": [6, 4, 1], "largest_force_eV_per_angstrom": 0.262, "relaxation_settled": true, "thickest_mixed_layer_angstrom": 0.0, "contact_atoms": 28, "contact_atoms_over_3.6_angstrom_from_the_semiconductors": 16, "structure_from_the_learned_potential": {"lattice_angstrom": [[5.035, 0.0, 0.0], [0.0, 7.553, 0.0], [2.407, -1.89, 32.447]], "species": ["Si", "Si", "Si", "Si", "Hf", "Hf", "Hf", "Hf", "C", "C", "C", "C", "C", "C", "C", "C", "C", "C", "C", "C", "C", "C", "C", "C", "C", "C", "C", "C", "C", "C", "C", "C", "C", "C", "C", "C", "C", "C", "C", "C", "C", "C", "C", "C", "C", "C", "C", "C", "C", "C", "C", "C", "C", "C", "C", "C", "C", "C", "C", "C", "C", "C", "C", "C", "C", "C", "C", "C", "C", "C", "C", "C", "C", "C", "C", "C", "C", "C", "C", "C", "C", "C", "C", "C", "C", "C", "C", "C", "C", "C", "C", "C", "C", "C", "C", "C", "C", "C", "C", "C", "C", "C", "C", "C", "C", "C", "C", "C", "C", "C", "C", "C", "C", "C", "C", "C", "C", "C", "C", "C", "C", "C", "C", "C", "C", "C", "C", "C", "C", "C", "C", "C", "C", "C", "C", "C", "C", "C", "C", "C", "Hf", "Hf", "Hf", "Hf", "Si", "Si", "Si", "Si", "Hf", "Hf", "Hf", "Hf", "Si", "Si", "Si", "Si", "Hf", "Hf", "Hf", "Hf"], "cartesian_positions_angstrom": [[0.151, 1.87, -13.414], [0.154, 5.683, -13.412], [3.732, 3.778, -13.107], [3.746, 7.551, -12.836], [1.284, 3.778, -11.84], [1.288, 0.006, -11.629], [3.778, 2.107, -11.05], [3.779, 5.45, -11.05], [5.043, 3.776, -9.923], [2.528, 3.781, -9.913], [0.037, 6.762, -9.682], [0.042, 0.796, -9.684], [2.494, 0.796, -9.674], [2.49, 6.76, -9.684], [1.266, 3.779, -9.045], [3.783, 3.774, -9.04], [3.778, 6.4, -8.871], [3.79, 1.154, -8.872], [1.266, 6.398, -8.851], [1.264, 1.159, -8.849], [1.266, 2.497, -8.08], [1.264, 5.061, -8.079], [3.784, 5.06, -8.057], [3.78, 2.489, -8.054], [3.78, 0.003, -7.885], [1.262, 7.555, -7.863], [2.526, 2.52, -7.161], [0.005, 2.514, -7.161], [2.522, 5.037, -7.168], [0.001, 5.04, -7.158], [2.52, 0.006, -7.036], [0.003, 0.0, -7.032], [5.045, 3.778, -6.266], [2.521, 3.778, -6.27], [2.519, 6.278, -6.213], [5.038, 1.275, -6.204], [5.036, 6.277, -6.202], [2.515, 1.279, -6.207], [1.265, 3.778, -5.357], [3.783, 3.776, -5.364], [1.26, 6.28, -5.326], [3.778, 6.281, -5.325], [1.258, 1.275, -5.323], [3.778, 1.28, -5.327], [1.263, 5.033, -4.449], [3.774, 5.03, -4.452], [1.257, 2.523, -4.446], [3.776, 2.528, -4.449], [1.26, 0.0, -4.446], [3.776, 0.004, -4.446], [2.518, 0.0, -3.561], [2.518, 2.518, -3.561], [2.518, 5.036, -3.561], [0.0, 0.0, -3.561], [0.0, 2.518, -3.561], [0.0, 5.036, -3.561], [2.518, 1.259, -2.67], [2.518, 3.777, -2.67], [2.518, 6.294, -2.67], [0.0, 1.259, -2.67], [0.0, 3.777, -2.67], [5.036, 6.294, -2.67], [3.777, 6.294, -1.78], [3.777, 1.259, -1.78], [3.777, 3.777, -1.78], [1.259, 6.294, -1.78], [1.259, 1.259, -1.78], [1.259, 3.777, -1.78], [3.777, 7.553, -0.89], [3.777, 2.518, -0.89], [3.777, 5.036, -0.89], [1.259, 7.553, -0.89], [1.259, 2.518, -0.89], [1.259, 5.036, -0.89], [0.0, 5.036, 0.0], [0.0, 0.0, 0.0], [0.0, 2.518, 0.0], [2.518, 5.036, 0.0], [2.518, 0.0, 0.0], [2.518, 2.518, 0.0], [0.0, 6.294, 0.89], [0.0, 1.259, 0.89], [0.0, 3.777, 0.89], [2.518, 6.294, 0.89], [2.518, 1.259, 0.89], [2.518, 3.777, 0.89], [1.259, 3.777, 1.78], [1.259, 6.294, 1.78], [1.259, 1.259, 1.78], [3.777, 3.777, 1.78], [3.777, 6.294, 1.78], [3.777, 1.259, 1.78], [1.259, 5.036, 2.67], [1.259, 7.553, 2.67], [1.259, 2.518, 2.67], [3.777, 5.036, 2.67], [3.777, 7.553, 2.67], [3.777, 2.518, 2.67], [2.518, 2.518, 3.561], [2.518, 5.036, 3.561], [2.518, 0.0, 3.561], [5.036, 2.518, 3.561], [5.036, 5.036, 3.561], [5.036, 0.0, 3.561], [5.038, 6.28, 4.434], [2.518, 1.278, 4.435], [5.031, 1.269, 4.441], [2.513, 6.281, 4.434], [5.036, 3.775, 4.47], [2.518, 3.774, 4.472], [1.26, 1.275, 5.324], [3.772, 6.274, 5.313], [1.256, 6.275, 5.321], [3.776, 1.276, 5.321], [3.78, 3.786, 5.38], [1.256, 3.777, 5.377], [3.78, -0.004, 6.145], [1.254, 7.554, 6.152], [1.253, 5.035, 6.272], [1.254, 2.513, 6.287], [3.774, 5.048, 6.276], [3.777, 2.514, 6.272], [-0.001, -0.001, 6.982], [2.519, 0.003, 6.998], [2.508, 5.058, 7.16], [2.522, 2.493, 7.166], [0.0, 2.49, 7.192], [5.03, 5.057, 7.189], [5.037, 6.392, 7.971], [5.039, 1.156, 7.967], [2.52, 6.399, 7.983], [2.519, 1.158, 7.983], [2.514, 3.775, 8.153], [5.032, 3.771, 8.152], [3.809, 0.79, 8.79], [3.808, 6.759, 8.8], [1.232, 0.792, 8.796], [1.23, 6.758, 8.803], [3.773, 3.778, 9.036], [1.253, 3.778, 9.045], [2.522, 5.442, 10.165], [2.523, 2.106, 10.163], [5.013, -0.001, 10.747], [5.016, 3.775, 10.965], [2.556, 7.553, 11.949], [2.568, 3.771, 12.224], [1.116, 1.865, 12.528], [1.118, 5.682, 12.531], [3.744, 1.83, 13.546], [3.74, 5.72, 13.535], [1.21, 7.556, 14.517], [1.18, 3.767, 14.544], [3.659, 7.546, 15.51], [3.655, 3.779, 15.473], [0.017, 1.88, 16.088], [0.014, 5.666, 16.053], [2.493, 1.893, 17.02], [2.463, 5.658, 17.047], [4.971, 7.495, 18.024], [4.968, 3.828, 18.012]]}, "structure_relaxed_in_r2scan": {"lattice_angstrom": [[5.035, 0.0, 0.0], [0.0, 7.553, 0.0], [2.368, -1.887, 32.42]], "species": ["Si", "Si", "Si", "Si", "Hf", "Hf", "Hf", "Hf", "C", "C", "C", "C", "C", "C", "C", "C", "C", "C", "C", "C", "C", "C", "C", "C", "C", "C", "C", "C", "C", "C", "C", "C", "C", "C", "C", "C", "C", "C", "C", "C", "C", "C", "C", "C", "C", "C", "C", "C", "C", "C", "C", "C", "C", "C", "C", "C", "C", "C", "C", "C", "C", "C", "C", "C", "C", "C", "C", "C", "C", "C", "C", "C", "C", "C", "C", "C", "C", "C", "C", "C", "C", "C", "C", "C", "C", "C", "C", "C", "C", "C", "C", "C", "C", "C", "C", "C", "C", "C", "C", "C", "C", "C", "C", "C", "C", "C", "C", "C", "C", "C", "C", "C", "C", "C", "C", "C", "C", "C", "C", "C", "C", "C", "C", "C", "C", "C", "C", "C", "C", "C", "C", "C", "C", "C", "C", "C", "C", "C", "C", "C", "Hf", "Hf", "Hf", "Hf", "Si", "Si", "Si", "Si", "Hf", "Hf", "Hf", "Hf", "Si", "Si", "Si", "Si", "Hf", "Hf", "Hf", "Hf"], "cartesian_positions_angstrom": [[0.202, 1.876, -13.406], [0.204, 5.68, -13.408], [3.763, 3.777, -13.092], [3.768, 7.553, -12.869], [1.273, 3.778, -11.796], [1.257, 0.001, -11.623], [3.784, 2.099, -11.055], [3.785, 5.455, -11.055], [5.027, 3.778, -9.915], [2.527, 3.778, -9.916], [0.028, 6.753, -9.694], [0.026, 0.8, -9.69], [2.486, 0.796, -9.698], [2.486, 6.756, -9.699], [1.259, 3.778, -9.039], [3.778, 3.779, -9.011], [3.778, 6.406, -8.867], [3.776, 1.151, -8.864], [1.258, 6.389, -8.872], [1.259, 1.16, -8.866], [1.26, 2.496, -8.091], [1.26, 5.059, -8.09], [3.777, 5.06, -8.066], [3.777, 2.499, -8.068], [3.775, 0.001, -7.884], [1.26, 7.548, -7.88], [2.517, 2.511, -7.169], [0.002, 2.511, -7.17], [2.516, 5.038, -7.169], [0.003, 5.04, -7.168], [2.515, 0.004, -7.04], [0.002, 0.002, -7.042], [5.034, 3.775, -6.272], [2.515, 3.775, -6.27], [2.515, 6.279, -6.216], [5.035, 1.275, -6.21], [5.037, 6.28, -6.214], [2.518, 1.276, -6.21], [1.256, 3.78, -5.364], [3.775, 3.774, -5.364], [1.259, 6.283, -5.331], [3.775, 6.278, -5.335], [1.259, 1.274, -5.33], [3.776, 1.278, -5.329], [1.259, 5.033, -4.452], [3.777, 5.031, -4.454], [1.258, 2.525, -4.453], [3.777, 2.524, -4.449], [1.258, 0.002, -4.446], [3.777, -0.0, -4.45], [2.518, 0.0, -3.561], [2.518, 2.518, -3.561], [2.518, 5.036, -3.561], [0.0, 0.0, -3.561], [0.0, 2.518, -3.561], [0.0, 5.036, -3.561], [2.518, 1.259, -2.67], [2.518, 3.777, -2.67], [2.518, 6.294, -2.67], [0.0, 1.259, -2.67], [0.0, 3.777, -2.67], [5.036, 6.294, -2.67], [3.777, 6.294, -1.78], [3.777, 1.259, -1.78], [3.777, 3.777, -1.78], [1.259, 6.294, -1.78], [1.259, 1.259, -1.78], [1.259, 3.777, -1.78], [3.777, 7.553, -0.89], [3.777, 2.518, -0.89], [3.777, 5.036, -0.89], [1.259, 7.553, -0.89], [1.259, 2.518, -0.89], [1.259, 5.036, -0.89], [0.0, 5.036, 0.0], [0.0, 0.0, 0.0], [0.0, 2.518, 0.0], [2.518, 5.036, 0.0], [2.518, 0.0, 0.0], [2.518, 2.518, 0.0], [0.0, 6.294, 0.89], [0.0, 1.259, 0.89], [0.0, 3.777, 0.89], [2.518, 6.294, 0.89], [2.518, 1.259, 0.89], [2.518, 3.777, 0.89], [1.259, 3.777, 1.78], [1.259, 6.294, 1.78], [1.259, 1.259, 1.78], [3.777, 3.777, 1.78], [3.777, 6.294, 1.78], [3.777, 1.259, 1.78], [1.259, 5.036, 2.67], [1.259, 7.553, 2.67], [1.259, 2.518, 2.67], [3.777, 5.036, 2.67], [3.777, 7.553, 2.67], [3.777, 2.518, 2.67], [2.518, 2.518, 3.561], [2.518, 5.036, 3.561], [2.518, 0.0, 3.561], [5.036, 2.518, 3.561], [5.036, 5.036, 3.561], [5.036, 0.0, 3.561], [5.035, 6.279, 4.442], [2.52, 1.274, 4.44], [5.036, 1.274, 4.441], [2.519, 6.278, 4.441], [5.034, 3.776, 4.474], [2.522, 3.778, 4.477], [1.261, 1.274, 5.322], [3.775, 6.28, 5.325], [1.26, 6.279, 5.324], [3.778, 1.275, 5.323], [3.78, 3.777, 5.388], [1.258, 3.775, 5.383], [3.78, 0.002, 6.15], [1.256, 7.554, 6.152], [1.258, 5.04, 6.282], [1.255, 2.51, 6.282], [3.782, 5.043, 6.28], [3.785, 2.51, 6.28], [-0.001, 0.002, 6.988], [2.52, 0.0, 6.991], [2.521, 5.057, 7.175], [2.521, 2.498, 7.172], [0.002, 2.498, 7.204], [5.036, 5.055, 7.202], [5.04, 6.392, 7.973], [5.034, 1.162, 7.976], [2.516, 6.404, 7.971], [2.515, 1.151, 7.97], [2.515, 3.777, 8.116], [5.036, 3.777, 8.149], [3.805, 0.796, 8.804], [3.809, 6.756, 8.802], [1.23, 0.802, 8.798], [1.232, 6.755, 8.799], [3.766, 3.778, 9.021], [1.268, 3.778, 9.022], [2.51, 5.456, 10.161], [2.508, 2.099, 10.16], [5.037, 0.0, 10.728], [5.021, 3.777, 10.902], [2.526, 7.556, 11.974], [2.53, 3.777, 12.197], [1.053, 1.874, 12.514], [1.055, 5.679, 12.512], [3.678, 1.852, 13.591], [3.673, 5.706, 13.58], [1.169, 7.555, 14.475], [1.146, 3.776, 14.507], [3.618, 7.55, 15.509], [3.615, 3.785, 15.485], [0.011, 1.883, 16.04], [0.008, 5.672, 16.016], [2.479, 1.892, 17.018], [2.457, 5.666, 17.05], [4.987, 7.515, 17.945], [4.982, 3.817, 17.935]]}}], "notes_on_the_results": {"notes": ["the search could add or remove atoms at the chemical potentials given, as if from a reservoir, and the interface energy includes what that gained; had the two crystals been their only source, with pure elements left over, the same cells would give 3.53 J/m², or less if those elements reacted in turn"]}, "run_times": ["structure search with the learned potential PET-MAD, 2 runs (154 to 160 atoms): 933 to 1,444 s each on 16 vCPUs (AMD EPYC).", "r²SCAN relaxation in our DFT code (160 atoms): 297 s on 16 vCPUs (AMD EPYC).", "r²SCAN single point in our DFT code (160 atoms): 420 s on 16 vCPUs (AMD EPYC)."]}